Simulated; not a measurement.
{"formula": "CePt2", "space_group": "Fd-3m", "property": "relaxed structure and ground state", "method": {"name": "PBE0", "program": "dft", "in_general": "The crystal is relaxed with density functional theory in a plane-wave PAW code, using PBE0, a hybrid functional with a quarter of exact exchange, with spin. DFT starts from a learned potential's guess (PET-MAD or PET-OMat) where that lies near the starting structure, and from the starting structure too where the guess goes far. A few collinear magnetic orders are tried wherever a moment survives, and the relaxation keeps the starting symmetry unless such an order lowers it. All this is at 0 K, for perfectly ordered crystals, without zero-point energy, spin–orbit coupling, a Hubbard U or long-range dispersion forces. Here r²SCAN relaxes each crystal first and searches its magnetic orders. PBE0 then relaxes it again on a coarser k-mesh, and its energy is corrected to the usual mesh by the change that r²SCAN shows between the two. In HSE06, where we tested it, that leaves an error of about 2 meV per atom in an insulator, and up to 20 in a metal. Where both functionals give a crystal no moments and a gap of over 0.15 eV, and r²SCAN shows that the coarser mesh displaces its structure, that is corrected in the same way.", "caveats": ["Elemental Ce has several states of the f electrons in PBE0, and we haven't checked that the lowest is found. So a formation energy is less sure than usual."]}, "notes": ["Ce's 4f electrons are in the valence. Functionals often place such levels poorly, and we haven't tested PBE0 on them.", "PBE0 began from r²SCAN's result, and ran on a coarser k-mesh. Its energy is corrected to the usual mesh by the change that r²SCAN shows between the two, which in a metal leaves it uncertain by 5 to 20 meV per atom.", "Elemental Ce has several states of the f electrons in PBE0, and we haven't checked that the lowest is found. So a formation energy is less sure than usual."], "values": {"volume_Å3_per_atom": 19.52, "density_g_per_cm3": 15.04, "formation_energy_eV_per_atom": -1.247, "band_gap_eV": 0.0, "magnetic_order": "antiferromagnetic", "net_spin_moment_μB_per_formula_unit": 0.0, "largest_atomic_spin_moment_μB": 1.0}, "structure": {"origin_choice": 2, "cell": {"a": 7.767}, "sites": [["Ce", "8a", 0.125, 0.125, 0.125], ["Pt", "16d", 0.5, 0.5, 0.5]], "relaxed_in": "PBE0", "starting_structure": "a calculated one from the Materials Project", "before_relaxation": {"space_group": "Fd-3m", "origin_choice": 2, "cell": {"a": 7.762}, "sites": [["Ce", "8a", 0.125, 0.125, 0.125], ["Pt", "16d", 0.5, 0.5, 0.5]]}}, "notes_on_the_results": {"notes": ["Relaxed CePt₂: space group Fd-3m, 6 atoms in the primitive cell, 19.52 Å³ per atom, 15.04 g/cm³", "Neighbours: Ce has 12 Pt at 3.22 Å and 4 Ce at 3.36 Å. Pt has 6 Pt at 2.75 Å and 6 Ce at 3.22 Å [icosahedron].", "Formation energy: −1.247 eV per atom, from double hcp Ce (space group P6_3/mmc, ferromagnetic in the lowest state that our search found in PBE0; PBE0 puts this form 16 meV per atom lower than fcc Ce) and fcc Pt (space group Fm-3m, ferromagnetic in the lowest state that our search found in PBE0, unlike the real metal).", "Magnetism: undecided, since PBE0 can't rank its best parallel and opposed orders. The results here are for the one that is antiferromagnetic, with no net moment. Spins are opposed in 1/4 of the Ce–Ce pairs at 3.36 Å. The spins form (111) layers 1.1 to 3.4 Å apart, two up and two down. The moments within atomic spheres, whose radii are about 0.4 of each atom's shortest bond and so grow with it, are Ce ±1.00 μB. r²SCAN searched the magnetic orders from seven collinear starts, and its best with opposed spins was then relaxed in PBE0, as were parallel spins. In PBE0 it lies 2.4 meV per Ce below them, give or take 60 on these k-meshes, which is too little to rank them. The order that can't be ranked against this one has a net moment. In r²SCAN itself, the best order with opposed spins lies 8.2 meV per Ce above parallel spins.", "The d or f electrons can settle in several states. Started with a U on them, they end 74 meV per atom lower than from the usual start, before PBE0 moves any atom, and that state is given. The U itself isn't in the result.", "r²SCAN had relaxed the crystal to 19.48 Å³ per atom.", "Band gap (PBE0): none, so it is a metal."]}, "run_times": {"this_calculation": ["r²SCAN single point, 11 runs: from 8 s (6 atoms, 7×7×7 k-mesh, light settings) to 67 s (6 atoms, 7×7×7 k-mesh, spin-polarised, light settings) on 4 vCPUs (AMD EPYC), summing to 6.9 min.", "r²SCAN single point, 7 runs (spin-polarised): from 20 s (12 atoms, 256 k-points, light settings) to 7.2 min (24 atoms, 108 k-points, light settings) on 16 vCPUs, summing to 18 min.", "r²SCAN relaxation (6 atoms, 7×7×7 k-mesh, spin-polarised, 5 steps): 77 s on 4 vCPUs (AMD EPYC).", "r²SCAN relaxation (12 atoms, 512 k-points, spin-polarised, 6 steps): 5.5 min on 16 vCPUs (AMD EPYC).", "PBE0 single point, 5 runs (spin-polarised): from 55 s (6 atoms, 128 k-points) to 23 min (12 atoms, 64 k-points) on 16 vCPUs, summing to 32 min.", "PBEsol+U single point, 4 runs (spin-polarised): from 4 s (6 atoms, 3×3×3 k-mesh) to 2.2 min (12 atoms, 16 k-points) on 4 vCPUs (AMD EPYC), summing to 2.7 min.", "PBEsol+U search for the lowest filling of the orbitals, 2 runs (spin-polarised, light settings): 7 s (6 atoms, 3×3×3 k-mesh) and 51 s (12 atoms, 16 k-points) on 4 vCPUs (AMD EPYC).", "PBEsol+U single point, with its SCF unconverged (12 atoms, 16 k-points, spin-polarised): 37 s on 4 vCPUs (AMD EPYC).", "PBE0 relaxation, 2 runs (spin-polarised, 4 steps): 3.0 min (6 atoms, 128 k-points) and 12 min (12 atoms, 64 k-points) on 16 vCPUs.", "Together these used 20 vCPU-hours."]}}